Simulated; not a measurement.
{"formula": "Mg2Si", "space_group": "Fm-3m", "property": "relaxed structure and ground state", "method": {"name": "rVV10", "program": "VASP 6.6.1", "in_general": "The crystal is relaxed with density functional theory in VASP, a plane-wave PAW code, using rVV10, a nonlocal van der Waals functional, with spin. DFT starts from a learned potential's guess (PET-MAD or PET-OMat) where that lies near the starting structure, and from the starting structure too where the guess goes far. A few collinear magnetic orders are tried wherever a moment survives, and the relaxation keeps the starting symmetry unless such an order lowers it. All this is at 0 K, for perfectly ordered crystals, without zero-point energy, spin–orbit coupling or a Hubbard U. VASP gives the energies, forces and stresses, and our own optimiser moves the atoms and the cell, with the stress corrected for the finite cutoff."}, "structure": {"cell": {"a": 6.359}, "sites": [["Mg", "8c", 0.25, 0.25, 0.25], ["Si", "4a", 0, 0, 0]], "relaxed_in": "rVV10", "starting_structure": "a measured one from the Crystallography Open Database", "before_relaxation": {"space_group": "Fm-3m", "cell": {"a": 6.35}, "sites": [["Mg", "8c", 0.25, 0.25, 0.25], ["Si", "4a", 0, 0, 0]]}}, "values": {"volume_Å3_per_atom": 21.43, "density_g_per_cm3": 1.98, "formation_energy_eV_per_atom": -0.129, "band_gap_eV": 0.33, "least_direct_gap_eV": 1.84, "magnetic_order": "none"}, "measured": ["Measured at an unlisted temperature: a = 6.350 Å (Zeitschrift für Metallkunde 66, 605, 1975; COD 1537740). The relaxed volume is 0.4% larger."], "notes_on_the_results": {"notes": ["Relaxed Mg₂Si: space group Fm-3m, 3 atoms in the primitive cell, 21.43 Å³ per atom, 1.98 g/cm³", "Neighbours: Mg has 4 Si at 2.75 Å and 6 Mg at 3.18 Å. Si has 8 Mg at 2.75 Å [cube].", "Formation energy: −0.129 eV per atom, from hcp Mg (space group P6_3/mmc) and Si (space group Fd-3m).", "Magnetism: no moments survive from a start with parallel spins.", "Band gap (rVV10): 0.33 eV, indirect, from Γ to X. The least direct gap is 1.84 eV, at Γ."]}, "run_times": {"this_calculation": ["VASP, rVV10 single point, 2 runs (3 atoms): 9 s (4×4×4 k-mesh, spin-polarised, light settings) and 15 s (7×7×7 k-mesh) on 16 vCPUs (AMD EPYC).", "The learned potential PET-OMat, finite-difference Hessian to precondition DFT's relaxation (3 atoms): 10 s on 4 vCPUs (AMD EPYC).", "VASP, rVV10 relaxation (3 atoms, 5×5×5 k-mesh, 3 steps): 22 s on 16 vCPUs (AMD EPYC).", "VASP, rVV10 single point with band energies (3 atoms, 7×7×7 k-mesh, bands at 101 k-points): 26 s on 16 vCPUs (Intel Xeon).", "Together these used 20 vCPU-minutes."]}}